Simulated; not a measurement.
{"formula": "Fe3PdAl4", "space_group": "P2/m", "property": "relaxed structure and formation energy", "method": {"name": "r²SCAN", "program": "dft", "known_error": "On magnetic metals in our tests, it missed measured formation enthalpies by 0.08 eV per atom and volumes by 2% on average. Its competing phases and elements may have used any of our builds. Put on one zero, their energies agreed within 0.13 meV per atom in nine of ten, but about one magnetic run in fifty ended in another state."}, "notes": ["A learned potential took the relaxation's first steps, and DFT finished it. No distortion of lower symmetry was looked for, except any that an order of spins or orbitals brings, so the crystal may be unstable against one.", "The hull is built from a list of measured and predicted phases of these elements, in the same method. Most of those were relaxed by a learned potential and then loosely by DFT, which in a few left the potential's cell as it was.", "In our tests the cohesive energies of 22 transition metals missed by 0.4 eV per atom on average, and a compound carries its elements' errors in proportion.", "The states at the Fermi level are averaged over about 0.1 eV.", "A label such as Fe1 counts that element's sites, in the structure's order.", "The formation energy is relative to ferromagnetic bcc Fe, fcc Pd (ferromagnetic in r²SCAN, unlike the real metal; the moments lower that metal by about 10 meV per Pd atom) and fcc Al.", "Our list of phases has no other structure of this formula, so none was compared.", "r²SCAN puts the magnetic metals Cr, Fe and Co too low in energy beside many of their compounds, so one that has been made can seem unstable, most of all where that element is among its competing phases. In our tests, the formation energies of CoSb, Co₂P, Zr₂Co, HfCo₂, FeGe, FeSi and Cr₃Si lay about 0.1 to 0.2 eV per atom above measured ones, but those of Pt's alloys with Cr or Fe (CrPt₃, FePt, FePt₃ and Fe₃Pt) lay about as far below.", "r²SCAN can give a metal moments that are too large, or that the real one lacks, and can choose the wrong order."], "values": {"formation_energy_eV_per_atom": -0.376, "energy_above_hull_meV_per_atom": 40, "cohesive_energy_eV_per_atom": 4.43, "band_gap_eV": 0.0, "states_at_fermi_level_per_eV_per_atom": 0.36, "unenhanced_sommerfeld_coefficient_mJ_per_K2_per_mol_of_atoms": 0.84, "density_g_per_cm3": 6.09, "volume_Å3_per_atom": 13.03, "magnetic_order": "antiferromagnetic", "kind_of_order_is_decided_in_this_method": true, "net_moment_μB_per_formula_unit": 0.0, "dimensions_of_bonding": 3, "is_polar": false, "nearest_neighbours_Å": {"Fe–Al": 2.52, "Pd–Al": 2.57}, "neighbours": {"Fe1": "8 Al (4 at 2.55 and 4 at 2.57 Å) and 2 Fe at 2.66 Å", "Fe2": "8 Al at 2.52 to 2.63 Å, 1 Fe at 2.66 Å and 2 Pd at 2.98 and 2.99 Å", "Pd": "8 Al (4 at 2.57 and 4 at 2.60 Å), 4 Fe (2 at 2.98 and 2 at 2.99 Å) and 2 Pd at 3.04 Å", "Al1": "8 Fe (4 at 2.52 and 4 at 2.57 Å) and 2 Al at 2.71 Å", "Al2": "4 Pd at 2.57 Å, 4 Fe at 2.63 Å and 6 Al (2 at 2.93, 2 at 2.98 and 2 at 3.04 Å)", "Al3": "6 Fe (4 at 2.55 and 2 at 2.60 Å), 2 Pd at 2.60 Å and 6 Al at 2.71 to 3.10 Å"}, "lowest_mixture_of_other_formulas": [{"formula": "Fe3Al4", "space_group": "C2/m", "share_of_atoms": 0.35, "formation_energy_eV_per_atom": -0.251, "structure_is_by_analogy": true}, {"formula": "Fe2Al", "space_group": "P-3m1", "share_of_atoms": 0.338, "formation_energy_eV_per_atom": -0.227, "structure_is_from": "Alexandria"}, {"formula": "Pd2Al3", "space_group": "P-3m1", "share_of_atoms": 0.312, "formation_energy_eV_per_atom": -0.804, "structure_is_from": "the Materials Project"}], "energy_above_that_mixture_meV_per_atom": 40}, "structure": {"cell": {"a": 4.15, "b": 3.039, "c": 8.285, "beta": 94.22}, "sites": [["Fe", "1a", 0, 0, 0], ["Fe", "2m", 0.4626, 0, 0.2405], ["Pd", "1c", 0, 0, 0.5], ["Al", "1e", 0.5, 0.5, 0], ["Al", "1h", 0.5, 0.5, 0.5], ["Al", "2n", 0.0295, 0.5, 0.7547]], "relaxed_in": "r²SCAN", "before_relaxation": {"source": "a calculated one from the Alexandria database", "space_group": "Pmmm", "cell": {"a": 2.96, "b": 4.105, "c": 8.196}, "sites": [["Fe", "1a", 0, 0, 0], ["Fe", "2r", 0, 0.5, 0.249], ["Pd", "1c", 0, 0, 0.5], ["Al", "1f", 0.5, 0.5, 0], ["Al", "1h", 0.5, 0.5, 0.5], ["Al", "2s", 0.5, 0, 0.236]]}}, "notes_on_the_results": {"notes": ["The crystal's relaxation began in space group Pmmm with 8 atoms in the primitive cell, and didn't keep that symmetry."]}, "run_times": {"relaxation_and_ground_state": ["The learned potential PET-OMat, first guess at the structure, which DFT may not use (8 atoms): 10 s on 4 vCPUs (AMD EPYC).", "r²SCAN single point, 18 runs: from 8 s (8 atoms, 448 k-points, light settings) to 19 s (8 atoms, 448 k-points, spin-polarised, light settings) on 4 vCPUs (AMD EPYC), summing to 4.6 min.", "r²SCAN single point, 30 runs (spin-polarised): from 6 s (16 atoms, 240 k-points, light settings) to 23 s (16 atoms, 224 k-points, light settings) on 16 vCPUs (AMD EPYC), summing to 6.9 min.", "r²SCAN relaxation, 14 runs: from 6 s (8 atoms, 360 k-points, 7 steps) to 39 s (16 atoms, 180 k-points, spin-polarised, 11 steps) on 16 vCPUs (AMD EPYC), summing to 4.9 min.", "r²SCAN single point with band energies (16 atoms, 384 k-points, bands at 282 k-points, spin-polarised): 42 s on 16 vCPUs (AMD EPYC).", "Together these used 3.7 vCPU-hours."]}}